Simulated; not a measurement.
{"formula": "HfZrCo", "space_group": "Fddd", "property": "plasma frequency and Fermi velocity", "method": {"name": "r²SCAN", "program": "The DFT code and BoltzTraP2 26.3.1", "known_error": "In our tests on 28 metals, its plasma frequencies missed the measured ones by 13% in the median and were mostly too high, most of all in the magnets Fe and FeSn, at 1.7 and 2.6 times the measured."}, "notes": ["BoltzTraP2 interpolated the bands from 433 irreducible k-points. The sums over the Fermi surface are at 300 K, without spin–orbit coupling. The plasma frequency is Drude's, unscreened. All electrons are taken to have one mean free path λ, which isn't calculated. Correlations that make electrons heavier are left out.", "These are the figures of the magnetic order that is given, and can change much with that order.", "The remaining notes are on the crystal's structure and ground state.", "r²SCAN puts the magnetic metals Cr, Fe and Co too low in energy beside many of their compounds, so one that has been made can seem unstable, most of all where that element is among its competing phases.", "r²SCAN can give a metal moments that are too large, or that the real one lacks, and can choose the wrong order."], "values": {"plasma_frequency_eV": 2.22, "rms_fermi_velocity_1e5_m_per_s": 1.87, "resistivity_times_mean_free_path_1e-16_ohm_m2": 20.5, "lowest_plasma_frequency_eV": 2.04, "highest_plasma_frequency_eV": 2.49, "resistivity_times_mean_free_path_along_best_axis_1e-16_ohm_m2": 17.1, "resistivity_times_mean_free_path_along_worst_axis_1e-16_ohm_m2": 23.7}, "structure": {"origin_choice": 2, "cell": {"a": 5.166, "b": 9.495, "c": 17.731}, "sites": [["Hf", "16g", 0.125, 0.125, 0.0385], ["Zr", "16f", 0.125, 0.4634, 0.125], ["Co", "16g", 0.125, 0.125, 0.5006]], "relaxed_in": "r²SCAN", "starting_structure": "a calculated one from the Alexandria database"}, "ground_state": {"method": "r²SCAN", "program": "dft", "energy_above_hull_meV_per_atom": 112, "magnetic_order": "antiferromagnetic"}, "notes_on_the_results": {"notes": ["The plasma frequency is 2.49 eV along c, 2.11 along a and 2.04 along b, with a root mean square of 2.22. On their own k-mesh, these sums have 0.98 states per eV and atom at the Fermi level.", "The resistivity times λ is 17.1 × 10⁻¹⁶ Ω m² along c, 22.0 along a and 23.7 along b, with a harmonic mean of 20.5.", "The remaining notes are on the crystal's structure and ground state.", "Another structure of this formula, one from OQMD in space group Fmmm, lies 17 meV per atom below the crystal."]}, "run_times": {"this_property": ["r²SCAN single point with band energies, 5 runs (12 atoms, 480 k-points, spin-polarised): from 97 s (bands at 70 k-points) to 3.2 min (bands at 320 k-points) on 16 vCPUs (Intel Xeon), summing to 13 min.", "BoltzTraP2, band interpolation and Boltzmann transport, 3 runs (12 atoms, 20 bands): from 3 s (70 irreducible k-points) to 4 s (433 irreducible k-points) on 4 vCPUs (AMD EPYC), summing to 11 s.", "Together these used 3.4 vCPU-hours."]}}